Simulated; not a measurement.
{"formula": "RuRh4Ga5", "space_group": "P4/mmm", "property": "electric field gradients and quadrupole couplings", "method": {"name": "r²SCAN", "program": "dft", "known_error": "In our tests on 74 crystals, 83 quadrupole couplings of various elements lay typically 10% from the measured ones, and within 25% four times in five, though small ones can be far off."}, "notes": ["The gradients are for atoms at rest. Vzz is the tensor's principal value of largest size. A coupling is the size of eQVzz/h, for the isotope's tabulated quadrupole moment Q (Stone, IAEA, INDC(NDS)-0833, 2021). A site's number counts its element's sites in the structure's order."], "caution": "Some of these results are doubtful; see the notes after them.", "structure": {"cell": {"a": 3.005, "c": 14.964}, "sites": [["Ru", "1a", 0, 0, 0], ["Rh", "2g", 0, 0, 0.2013], ["Rh", "2g", 0, 0, 0.4003], ["Ga", "1d", 0.5, 0.5, 0.5], ["Ga", "2h", 0.5, 0.5, 0.0962], ["Ga", "2h", 0.5, 0.5, 0.2981]], "relaxed_in": "r²SCAN", "starting_structure": "a calculated one from the Open Quantum Materials Database"}, "values": {"sites": {"Ru": {"Vzz_1e21_V_per_m2": 4.01, "asymmetry": 0.0, "isotope": "101Ru", "quadrupole_coupling_size_MHz": 44.6, "highest_NQR_line_MHz": 13.4}, "Rh1": {"Vzz_1e21_V_per_m2": -0.51, "asymmetry": 0.0}, "Rh2": {"Vzz_1e21_V_per_m2": -1.19, "asymmetry": 0.0}, "Ga1": {"Vzz_1e21_V_per_m2": 0.06, "asymmetry": 0.0, "Vzz_axis": "along c", "isotope": "69Ga", "quadrupole_coupling_size_MHz": 0.265, "highest_NQR_line_MHz": 0.133}, "Ga2": {"Vzz_1e21_V_per_m2": 0.88, "asymmetry": 0.0, "Vzz_axis": "along c", "isotope": "69Ga", "quadrupole_coupling_size_MHz": 3.63, "highest_NQR_line_MHz": 1.82}, "Ga3": {"Vzz_1e21_V_per_m2": 0.12, "asymmetry": 0.0, "Vzz_axis": "along c", "isotope": "69Ga", "quadrupole_coupling_size_MHz": 0.484, "highest_NQR_line_MHz": 0.242}}}, "ground_state": {"method": "r²SCAN", "program": "dft", "energy_above_hull_meV_per_atom": 14, "magnetic_order": "none"}, "notes_on_the_results": {"notes": ["At Ga1, a coarser mesh of k-points changes the gradient by 18%.", "At Ga3, a coarser mesh of k-points changes the gradient by 17%.", "By Löwdin's projections, Ga1's p orbital along the axis of Vzz holds 0.72 electrons, and the two across it 0.72 each on average; Ga2's p orbital along the axis of Vzz holds 0.71 electrons, and the two across it 0.72 each on average; Ga3's p orbital along the axis of Vzz holds 0.72 electrons, and the two across it 0.72 each on average. These counts move charge from anions to cations, so they compare only between sites with like neighbours, and to about 0.03 electron. In our tests an imbalance of under 0.2 electron followed the gradient poorly.", "At Ru, Rh1 and Rh2, a coarser mesh of k-points may change the gradient by up to a quarter, or by 0.04 × 10²¹ V/m² where it is small."]}, "run_times": {"this_property": ["r²SCAN single point with electric field gradients (10 atoms, 2,888 k-points): 16 s on 16 vCPUs (AMD EPYC).", "r²SCAN single point with electric field gradients (10 atoms, 1,350 k-points): 37 s on 4 vCPUs (AMD EPYC).", "r²SCAN single point (10 atoms, 676 k-points): 30 s on 4 vCPUs (AMD EPYC).", "Together these used 8.7 vCPU-minutes."]}}